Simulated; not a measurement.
{"formula": "Ag5TeS6", "space_group": "C2/m", "property": "Bader charges", "method": {"name": "r²SCAN, with Bader's analysis of the density", "program": "our DFT code", "known_error": "In our tests on over 100 crystals, our DFT code's and VASP's mean charges of an element differed by 0.01 e in the median, and by about 0.3 e at most, in perchlorates, where our DFT code's match a calculation with all the electrons."}, "notes": ["A Bader charge is not an oxidation state: in a salt it's usually smaller, and in an alloy it also counts how the atoms share the space.", "Our own script averages the atoms' charges, and gives any maximum of the density on a bond between two like atoms of a non-metal or metalloid to those atoms.", "Electrons between the atoms, as in an electride, count as an atom's unless the density has a maximum there.", "The values leave out spin–orbit coupling."], "values": {"mean_charges_e": {"Ag": 0.54, "Te": 1.23, "S": -0.65}, "mean_basin_volumes_Å3": {"Ag": 17.4, "Te": 18.8, "S": 21.1}}, "structure": {"cell": {"a": 6.673, "b": 11.27, "c": 6.605, "beta": 110.75}, "sites": [["Ag", "2a", 0, 0, 0], ["Ag", "4g", 0, 0.341, 0], ["Ag", "4h", 0, 0.1709, 0.5], ["Te", "2d", 0, 0.5, 0.5], ["S", "4i", 0.2353, 0, 0.7203], ["S", "8j", 0.2278, 0.3348, 0.7645]], "relaxed_in": "r²SCAN", "starting_structure": "a calculated one from the Alexandria database"}, "ground_state": {"method": "r²SCAN", "program": "our DFT code", "energy_above_hull_meV_per_atom": 60, "magnetic_order": "none"}, "run_times": {"this_property": ["Our DFT code, r²SCAN single point with Bader charges (12 atoms, 448 k-points): 37 s on 16 vCPUs (Intel Xeon)."]}}